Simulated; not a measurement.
{"formula": "RbU(SO4)2", "space_group": "P6_3/mmc", "property": "orbital make-up of the electronic states", "method": {"name": "r²SCAN+U (U = 1 eV on uranium), with Löwdin's projections of the states", "program": "dft", "known_error": "We haven't tested it with a U on an f shell, and without a U another choice of orbitals often changes a share by 10 to 60% of itself, and typically moves a centre by 0.1 eV, or by 0.3 for an early metal's d and 0.7 for a metal's p."}, "notes": ["The DFT code projects the states on free atoms' orbitals, made orthogonal by Löwdin's method, and our own script averages over energy, so counts and shares are approximate.", "A shell's centre is the mean energy of the middle 80% of its filled states, over all its element's atoms, and its marks are the means around their 10% and 90% points. Its count includes its share of the bonds, so a formally empty shell has one too.", "What a shell has below the lowest energy that is counted, as in the 2s bands of N, O and F, is left out, so its count can be short.", "Energies are from the valence-band top, and states are counted down to −12 eV, or −17 for Rb 4p. A shell may have gaps between its marks, so its centre is a mean and needn't be a level. Weight in a distant band can pull a mark far out, and the centre too.", "The U lowers the filled states of the shell that it acts on and raises the empty ones, so these figures depend on its size.", "In reality the 5f states of U are much changed by spin–orbit coupling and by correlation, which are left out, so their figures are only a rough guide.", "The shares of the highest filled and the lowest empty state are means over any states that are degenerate with them. Those within 0.3 eV can differ, since a flatter band nearby can outweigh that state.", "The rest of the states lies in shells that aren't named, such as most elements' outer s, or in no orbital, as between the atoms. Most metals' empty p shells aren't projected on, so their neighbours' counts and shares take in part of that weight.", "The d shell of U is wide enough to take in part of the neighbours' states, so its weight in the filled states can be too high.", "These states are calculated without spin–orbit coupling, which would split Rb 4p.", "The remaining notes are on the crystal's structure and ground state.", "The ground state's moments on uranium are the spins alone, without the orbital moments that spin–orbit coupling brings. The real moments on uranium, and their order, may be quite different, or they may vanish.", "In our tests on UO₂, CeO₂ and CeF₃, the gap in r²SCAN+U was about 1 to 3 eV too narrow (against the measured gaps in Chen and Kaltsoyannis, J. Phys. Chem. C 126, 11426, 2022; Lukens et al., Chemical Science, 2023; and Itoh et al., Journal of Luminescence, 2009).", "r²SCAN+U can choose the wrong magnetic order, or give one to a crystal that really has none."], "caution": "The crystal's structure or ground state is in some doubt; see the notes after the results.", "structure": {"cell": {"a": 5.347, "c": 13.978}, "sites": [["Rb", "2c", "1/3", "2/3", 0.25], ["U", "2a", 0, 0, 0], ["S", "4f", "1/3", "2/3", 0.5958], ["O", "4f", "1/3", "2/3", 0.0107], ["O", "12k", 0.1825, 0.365, 0.6308]], "relaxed_in": "r²SCAN+U (U = 1 eV on uranium)", "starting_structure": "a measured one from the Crystallography Open Database"}, "values": {"filled_shells": {"Rb 4p": {"electrons_per_atom": 6.0, "centre_eV": -11.14, "lower_mark_eV": -11.3, "upper_mark_eV": -10.8}, "U 6d": {"electrons_per_atom": 1.0, "centre_eV": -7.14, "lower_mark_eV": -10.4, "upper_mark_eV": -4.3}, "U 5f": {"electrons_per_atom": 3.2, "centre_eV": -0.14, "lower_mark_eV": -2.4, "upper_mark_eV": 0.0}, "S 3p": {"electrons_per_atom": 1.2, "centre_eV": -9.29, "lower_mark_eV": -9.7, "upper_mark_eV": -8.2}, "O 2p": {"electrons_per_atom": 4.8, "centre_eV": -5.99, "lower_mark_eV": -9.6, "upper_mark_eV": -3.8}}, "shares_within_0.3_eV_of_the_valence_band_top_percent": {"U 5f": 97, "O 2p": 2, "the rest": 1}, "shares_within_0.3_eV_of_the_conduction_band_bottom_percent": {"U 5f": 97, "O 2p": 1, "the rest": 1}, "shares_of_the_highest_filled_state_percent": {"U 5f": 95, "O 2p": 4}, "shares_of_the_lowest_empty_state_percent": {"U 5f": 97, "O 2p": 1, "the rest": 2}, "other_spins_edge_below_the_valence_band_top_eV": 3.42, "other_spins_edge_above_the_conduction_band_bottom_eV": 0.73, "top_and_bottom_have_opposite_spins": false}, "ground_state": {"method": "r²SCAN+U", "program": "dft", "energy_above_hull_meV_per_atom": null, "magnetic_order": "ferromagnetic", "kind_of_order_is_decided_in_this_method": false}, "notes_on_the_results": {"notes": ["The highest energy at which Rb 4p holds most of the states is −10.95 eV, and the next band begins 1.05 eV above that.", "The remaining notes are on the crystal's structure and ground state.", "The magnetic order is undecided, since the lowest states are too close to rank with confidence.", "The electrons with a U may settle in several states, and this is the lowest that a search found in this cell."]}, "run_times": {"this_property": ["r²SCAN+U single point with density of states (24 atoms, 108 k-points, 576-point k-mesh for the density of states, spin-polarised): 60 s on 16 vCPUs (Intel Xeon)."]}}